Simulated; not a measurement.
{"formula": "K3CdB5O10", "space_group": "P2_1/c", "property": "relaxed structure and ground state", "method": {"name": "PBEsol", "program": "dft", "in_general": "The crystal is relaxed with density functional theory in a plane-wave PAW code, using PBEsol, a GGA functional, with spin. DFT starts from a learned potential's guess (PET-MAD or PET-OMat) where that lies near the starting structure, and from the starting structure too where the guess goes far. A few collinear magnetic orders are tried wherever a moment survives, and the relaxation keeps the starting symmetry unless such an order lowers it. All this is at 0 K, for perfectly ordered crystals, without zero-point energy, spin–orbit coupling, a Hubbard U or long-range dispersion forces."}, "values": {"volume_Å3_per_atom": 14.23, "density_g_per_cm3": 2.73, "formation_energy_eV_per_atom": -2.282, "band_gap_eV": 3.79, "least_direct_gap_eV": 3.88, "magnetic_order": "none"}, "structure": {"cell": {"a": 7.565, "b": 19.291, "c": 8.434, "beta": 118.52}, "sites": [["K", "4e", 0.1647, 0.0741, 0.1425], ["K", "4e", 0.1665, 0.0762, 0.6716], ["K", "4e", 0.2588, 0.7518, 0.0931], ["Cd", "4e", 0.3329, 0.6024, 0.3662], ["B", "4e", 0.0866, 0.1973, 0.3382], ["B", "4e", 0.3334, 0.2099, -0.0225], ["B", "4e", 0.3201, 0.5791, 1.0092], ["B", "4e", 0.328, 0.5793, 0.7212], ["B", "4e", 0.4506, 0.1645, 0.5339], ["O", "4e", 0.1335, 0.2318, 0.8714], ["O", "4e", 0.1002, 0.6805, 0.2842], ["O", "4e", 0.234, 0.1485, 0.434], ["O", "4e", 0.2436, 0.5515, 0.11], ["O", "4e", 0.2547, 0.5522, 0.8344], ["O", "4e", 0.2579, 0.5509, 0.5562], ["O", "4e", 0.3659, 0.1412, -0.0006], ["O", "4e", 0.4833, 0.2402, 0.5503], ["O", "4e", 0.4513, 0.6347, 0.066], ["O", "4e", 0.464, 0.6336, 0.7838]], "relaxed_in": "PBEsol", "starting_structure": "a measured one from the Crystallography Open Database", "before_relaxation": {"space_group": "P2_1/c", "cell": {"a": 7.671, "b": 19.177, "c": 8.287, "beta": 120.98}, "sites": [["K", "4e", 0.1346, 0.0781, 0.1411], ["K", "4e", 0.1557, 0.0655, 0.7015], ["K", "4e", 0.2741, 0.7474, 0.0544], ["Cd", "4e", 0.3726, 0.5973, 0.3479], ["B", "4e", 0.0626, 0.1896, 0.3656], ["B", "4e", 0.309, 0.2165, 0.0004], ["B", "4e", 0.3367, 0.5742, 0.9767], ["B", "4e", 0.3502, 0.5694, 0.6865], ["B", "4e", 0.4313, 0.1584, 0.5632], ["O", "4e", 0.108, 0.2398, 0.8995], ["O", "4e", 0.1278, 0.6717, 0.2573], ["O", "4e", 0.213, 0.1415, 0.4584], ["O", "4e", 0.2631, 0.5475, 0.0768], ["O", "4e", 0.2666, 0.5473, 0.794], ["O", "4e", 0.2968, 0.5353, 0.5273], ["O", "4e", 0.3392, 0.1478, 0.0156], ["O", "4e", 0.4624, 0.2343, 0.5782], ["O", "4e", 0.4744, 0.6282, 0.0375], ["O", "4e", 0.4754, 0.6268, 0.7457]]}}, "measured": ["Measured at an unlisted temperature: a = 7.671 Å, b = 19.177 Å, c = 8.287 Å and β = 120.98° (Yu et al., Journal of Solid State Chemistry, 2011; COD 1563216). The relaxed volume is 3.5% larger. In the measured cell, the relaxed fractional coordinates put the farthest atom 0.56 Å from its measured place."], "notes_on_the_results": {"notes": ["Relaxed K₃CdB₅O₁₀: space group P2_1/c, 76 atoms in the primitive cell, 14.23 Å³ per atom, 2.73 g/cm³", "Neighbours: K1 has 7 O at 2.67 to 3.13 Å [2 more O at 3.75 to 3.77 Å]. K2 has 7 O at 2.64 to 3.51 Å [3 more O at 3.86 to 3.94 Å]. K3 has 7 O (6 at 2.64 to 2.79 and 1 at 3.14 Å) [1 more O at 3.63 Å]. Cd has 4 O (1 at 2.14, 2 at 2.17 and 1 at 2.18 Å) [CdO₄, with angles of 95 to 117°]. B1, B2, B3 and B4 have 3 O at 1.33 to 1.41 Å. B5 has 4 O (1 at 1.47 and 3 at 1.48 Å). O1 has 2 B at 1.41 Å (121° apart) and 2 K at 3.14 and 3.51 Å. O2 has 1 B at 1.33 Å, 1 Cd at 2.17 Å (B–O–Cd 145°) and 3 K (1 at 2.64, 1 at 2.79 and 1 at 3.13 Å). O3, O8, O9 and O10 have 2 B at 1.38 to 1.48 Å (124 to 125° apart) and 2 K at 2.67 to 3.00 Å. O4, O6 and O7 have 1 B at 1.34 to 1.35 Å, 1 Cd at 2.14 to 2.18 Å (B–O–Cd 115 to 120°) and 2 K at 2.64 to 2.91 Å. O5 has 2 B at 1.41 Å (121° apart) and 2 K at 2.82 and 3.20 Å. The shortest K–B distance is 3.11 Å, K–Cd 3.56 Å and K–K 3.80 Å.", "DFT ends in this structure from a learned potential's guess, which lay near the starting structure.", "Formation energy: −2.282 eV per atom, from bcc K (space group Im-3m), hcp Cd (space group P6_3/mmc), α-rhombohedral B (space group R-3m) and O₂ molecules.", "Magnetism: no moments survive from a start with parallel spins.", "Band gap (PBEsol): 3.79 eV, indirect, from a point near k = (0.28, 0, −0.45) to Γ. The least direct gap is 3.88 eV, at Γ. Here k is in the reciprocal axes of the conventional cell."]}, "run_times": {"this_calculation": ["The learned potential PET-MAD, first guess at the structure, which DFT may not use (76 atoms): 24 s on 4 vCPUs (Intel Xeon).", "PBEsol single point, 2 runs (76 atoms): 16 s (10 k-points, spin-polarised) and 23 s (48 k-points) on 16 vCPUs (AMD EPYC).", "PBEsol relaxation (76 atoms, 10 k-points, 8 steps): 35 s on 16 vCPUs (AMD EPYC).", "PBEsol single point with band energies, 2 runs (76 atoms, 10 k-points): 31 s (bands at 43 k-points) and 41 s (bands at 15 k-points) on 16 vCPUs.", "Together these used 41 vCPU-minutes."]}}